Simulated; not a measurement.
{"formula": "Pd2IrTe4", "space_group": "C2/m", "property": "relaxed structure and formation energy", "method": {"name": "r²SCAN", "program": "our DFT code", "known_error": "On compounds other than oxides and halides in our tests, it missed measured formation enthalpies by 0.06 eV per atom and volumes by 1.6% on average. Its competing phases and elements may have used any of our builds. Put on one zero, their energies agreed within 0.13 meV per atom in nine of ten, but about one magnetic run in fifty ended in another state."}, "notes": ["A learned potential took the relaxation's first steps, and DFT finished it. No distortion of lower symmetry was looked for, except any that an order of spins or orbitals brings, so the crystal may be unstable against one.", "The values with spin–orbit coupling rest on a further run, with no atom moved. All the others leave it out. In our tests on six compounds, our DFT code and VASP differed by 0.01 eV per atom on average in the coupling's effect on the formation energy.", "The hull is built from a list of measured and predicted phases of these elements, in the same method. Most of those were relaxed by a learned potential and then loosely by DFT, which in a few left the potential's cell as it was.", "In our tests the cohesive energies of 22 transition metals missed by 0.4 eV per atom on average, and a compound carries its elements' errors in proportion.", "The states at the Fermi level are averaged over about 0.1 eV.", "A label such as Te1 counts that element's sites, in the structure's order.", "The formation energy is relative to fcc Pd (ferromagnetic in r²SCAN, unlike the real metal; the moments lower that metal by about 10 meV per Pd atom), fcc Ir and trigonal Te.", "Our list of phases has no other structure of this formula, so none was compared."], "caution": "Some of these results are doubtful; see the notes after them.", "values": {"formation_energy_eV_per_atom": -0.273, "energy_above_hull_meV_per_atom": 91, "cohesive_energy_eV_per_atom": 3.76, "band_gap_eV": 0.0, "states_at_fermi_level_per_eV_per_atom": 0.49, "unenhanced_sommerfeld_coefficient_mJ_per_K2_per_mol_of_atoms": 1.16, "density_g_per_cm3": 9.43, "volume_Å3_per_atom": 23.04, "magnetic_order": "none", "formation_energy_with_spin_orbit_eV_per_atom": -0.262, "band_gap_with_spin_orbit_eV": 0.0, "states_at_fermi_level_with_spin_orbit_per_eV_per_atom": 0.5, "dimensions_of_bonding": 3, "is_polar": false, "nearest_neighbours_Å": {"Pd–Te": 2.68, "Ir–Te": 2.7}, "neighbours": {"Pd": "6 Te at 2.68 to 2.89 Å and 1 Ir at 3.07 Å [PdTe₆ octahedron, angles 79 to 101°]", "Ir": "6 Te (2 at 2.70 and 4 at 2.71 Å) and 2 Pd at 3.07 Å [IrTe₆ octahedron, angles 81 to 99°]", "Te1": "3 Pd (2 at 2.68 and 1 at 2.73 Å) and 1 Ir at 2.70 Å", "Te2": "2 Ir at 2.71 Å and 3 Pd (1 at 2.79 and 2 at 2.89 Å)"}, "shortest_distances_of_other_pairs_Å": {"Pd–Pd": 3.7}, "lowest_mixture_of_other_formulas": [{"formula": "PdIrTe4", "space_group": "P2/m", "share_of_atoms": 0.429, "formation_energy_eV_per_atom": -0.343, "structure_is_by_analogy": true}, {"formula": "Pd3Te2", "space_group": "R32", "share_of_atoms": 0.357, "formation_energy_eV_per_atom": -0.398, "structure_is_from": "OQMD"}, {"formula": "IrTe2", "space_group": "Pnma", "share_of_atoms": 0.214, "formation_energy_eV_per_atom": -0.346, "structure_is_from": "the Materials Project"}], "energy_above_that_mixture_meV_per_atom": 91}, "structure": {"cell": {"a": 12.983, "b": 4.121, "c": 6.893, "beta": 119.02}, "sites": [["Pd", "4i", 0.2685, 0, 0.2959], ["Ir", "2a", 0, 0, 0], ["Te", "4i", 0.1093, 0, 0.4471], ["Te", "4i", 0.3689, 0, 0.0183]], "relaxed_in": "r²SCAN", "before_relaxation": {"source": "a calculated one from the Alexandria database", "space_group": "C2/m", "cell": {"a": 12.976, "b": 4.166, "c": 6.945, "beta": 119.61}, "sites": [["Pd", "4i", 0.2682, 0, 0.2922], ["Ir", "2a", 0, 0, 0], ["Te", "4i", 0.1086, 0, 0.4493], ["Te", "4i", 0.3682, 0, 0.0164]]}}, "notes_on_the_results": {"notes": ["In a separate calculation of its elastic constants at 0 K, a strain lowered the structure's energy, so it came out mechanically unstable. These values are for it undistorted.", "Through its 6 Te, Pd shares a face with 1 Ir, edges with 6 Pd, and corners with 6 Ir. Through its 6 Te, Ir shares faces with 2 Pd, edges with 2 Ir, and corners with 12 Pd.", "No lower state came from starting with parallel or opposed spins."]}, "run_times": {"relaxation_and_ground_state": ["The learned potential PET-MAD, first guess at the structure, which DFT may not use (7 atoms): 12 s on 4 vCPUs (AMD EPYC).", "Our DFT code, r²SCAN single point, 8 runs (7 atoms): from 9 s (200 k-points, light settings) to 22 s (200 k-points, spin-polarised, light settings) on 4 vCPUs (AMD EPYC), summing to 1.9 min.", "Our DFT code, r²SCAN single point, 5 runs: from 8 s to 21 s (both of those: 14 atoms, 100 k-points, spin-polarised, light settings) on 16 vCPUs, summing to 64 s.", "Our DFT code, r²SCAN relaxation (7 atoms, 240 k-points, 6 steps): 13 s on 16 vCPUs (AMD EPYC).", "Our DFT code, r²SCAN single point with band energies (7 atoms, 288 k-points, bands at 372 k-points): 24 s on 16 vCPUs (Intel Xeon).", "Our DFT code, r²SCAN single point with density of states (7 atoms, 135 k-points, 1,080-point k-mesh for the density of states): 8 s on 16 vCPUs (AMD EPYC).", "Our DFT code, r²SCAN+SOC single point with density of states (7 atoms, 135 k-points, 1,080-point k-mesh for the density of states): 54 s on 16 vCPUs (Intel Xeon).", "Together these used 52 vCPU-minutes."]}}